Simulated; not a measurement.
{"formula": "ZnV2O6", "space_group": "C2/m", "property": "point defect", "of": {"defect": "Al on Zn's site"}, "method": {"name": "HSE06 supercell at one k-point, with the atoms held where r²SCAN left them after a search in PBEsol, and corrected for its size", "program": "VASP 6.6.1, with our DFT code for the band gap and the permittivities, and pydefect 0.10.1 for the correction", "known_error": "Twenty donors' levels were 0.13 eV from measured ones on average, but the eight deeper than 0.1 eV were 0.3 off and the worst 1.2."}, "notes": ["Charges from +1 to −1 were calculated, in a supercell of 72 atoms whose images lie 9.6 Å apart. There, at one mean-value k-point, away from Γ, VASP relaxed eight defect structures with PBEsol, and then, with r²SCAN, the best at each charge that the defect held. A relaxation stops, often at its first step in the second functional, once it is predicted to gain under 4 meV more in the first or 8 meV in the second, and that gain is counted. One that runs out of steps may have up to 50 meV left. The size correction (after Kumagai and Oba) uses a static permittivity of 10 to 27 by axis.", "Only the nearest neighbours are listed, so longer bonds may be left out.", "In such a compound of V, HSE06's gap may be too wide as well as too narrow, and the levels' depths err with it.", "The remaining notes are on the crystal's structure and ground state.", "A measured crystal that otherwise matches it is reported with a distortion to a lower symmetry, which the calculated one lacks.", "In our tests on thirteen oxides of pentavalent V, the gap in r²SCAN was from 13% narrower than the measured one to 30% wider, and more often wider."], "caution": "Some of these results are doubtful; see the notes after them.", "values": {"host_band_gap_eV": 3.82, "stable_charges": null, "transition_levels": [{"charges": "+1/0", "above_valence_band_eV": null, "below_conduction_band_eV": null}]}, "structure": {"cell": {"a": 9.265, "b": 3.477, "c": 6.633, "beta": 110.34}, "sites": [["Zn", "2a", 0, 0, 0], ["V", "4i", 0.1958, 0, 0.6607], ["O", "4i", 0.0379, 0, 0.7276], ["O", "4i", 0.3059, 0, 0.4325], ["O", "4i", 0.3458, 0, 0.8888]], "relaxed_in": "r²SCAN", "starting_structure": "a measured one from the Crystallography Open Database"}, "ground_state": {"method": "r²SCAN", "program": "our DFT code", "energy_above_hull_meV_per_atom": 4, "magnetic_order": "none"}, "notes_on_the_results": {"notes": ["VASP then ran HSE06 on two of the defect's structures and on the perfect cell, with the atoms held. Those are the states that were stable in r²SCAN or might become so, and the hybrid hasn't tested any other charge. The valence-band top is the perfect cell's highest level, moved by r²SCAN's step from its k-point to the true top, and the gap of 3.8 eV is HSE06's by our DFT code.", "The study in r²SCAN has these doubts. An electron traps itself beside it by 0.57 eV, and in the perfect crystal by 0.42 eV, so the defect hardly binds it, and the energy and levels at a charge of 0 aren't counted. The hybrid ran only on its structures, so a level beside a charge of 0 isn't settled here either.", "As the Fermi level rises through the gap, the defect's charge seems to go from +1 to 0. (+1/0) isn't settled, and came out 3.00 eV above the valence-band top and 0.81 eV below the conduction-band bottom. No negative state was found to be stable in the gap (but no starting structure put a second electron into the first one's distortion).", "Counting from the valence-band top, the study from r²SCAN's energies, in the same gap, has (+1/0) at 3.24 eV. That study's energy at a charge of 0 isn't plain r²SCAN's, whose self-interaction tends to spread a carrier. The trapped electron's energy is taken from its orbital, as calculated in the same structure without that carrier. Not all of that study's levels are settled.", "At a charge of +1, it has 6 O at 1.88 to 1.96 Å, where Zn had 6 O at 1.96 to 2.21 Å. At a charge of 0, with one unpaired electron and 71% of the atoms' spin on one V, it has 6 O at 1.88 to 1.99 Å, where Zn had 6 O at 1.96 to 2.21 Å.", "At a charge of 0, HSE06 leaves a force of 1.3 eV/Å, net of any in the perfect cell, on an atom, so that state might gain up to some tenths of an eV by relaxing. With self-interaction taken out, the study in r²SCAN traps an electron 0.57 eV from the conduction-band bottom, at a charge of 0. Methods can differ by half an eV or more on such a carrier, even on one structure.", "At a charge of −1 the extra electrons spread widely from each of the search's usual starting structures that settled in PBEsol, whose conduction band lies too low. So four distorted starting structures were relaxed again at a k-point where that band lies 0.10 eV higher. None gave a settled structure with those electrons localised in the gap. A DX centre isn't ruled out.", "The remaining notes are on the crystal's structure and ground state.", "The crystal's relaxation began in space group C2 with 9 atoms in the primitive cell, and ended within 0.03 Å of the higher symmetry of space group C2/m."]}, "run_times": {"this_property": ["Our DFT code, r²SCAN single point (9 atoms, 108 k-points): 6 s on 4 vCPUs (AMD EPYC).", "Our DFT code, HSE06 single point with band energies (9 atoms, 108 k-points, bands at 5 k-points): 45 s on 16 vCPUs (AMD EPYC).", "Our DFT code, r²SCAN single point with band energies (9 atoms, 240 k-points, bands at 4 k-points): 20 s on 4 vCPUs (Intel Xeon).", "Our DFT code, r²SCAN DFPT Γ-point phonons, permittivity and Born charges with their ground state (9 atoms, 144 k-points, further k-points of its own for the field's response): 17 s on 16 vCPUs (AMD EPYC).", "pydefect, finite-size charge corrections, 14 runs: 2 to 4 s each on 4 vCPUs, summing to 31 s.", "Its runs, timed or not, include those on the perfect crystal, and the semilocal search for the defect's structures."]}}